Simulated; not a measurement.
{"property": "how strain changes a point defect's energies", "host": "fcc Ir", "formula": "Ir", "defect": "Ti on a site of Ir", "symbol": "Ti_Ir", "method": "Plane-wave PAW DFT, in a supercell of 108 sites with 6×6×6 k-points, Methfessel–Paxton smearing of 0.2 eV and the defect's own symmetry, at 0 K and without vibrations, dispersion or spin–orbit coupling. It started on that site and was rattled and relaxed, and no other site was searched. PBEsol relaxed the atoms to 0.005 eV/Å without strain, and to 0.01 at each strain of the series. r²SCAN and RPBE each moved the atoms again, without strain. Each method has its own lattice and elastic constants, and its cutoff's middle is 390 eV in PBEsol, 570 eV in r²SCAN and 390 eV in RPBE. Each relaxed cell was searched for lower electronic states of that symmetry. A strained one starts from the unstrained structure and magnetic order, so another form may come lower under strain. Dipoles come from the stress less the perfect supercell's, averaged over the defect's own symmetry.", "known_error": "On about 4×4×4 k-points the main method (PBEsol, or RPBE in Fe, Co and Ni) missed 63 measured volumes of solutes and vacancies in elemental metals by just over 25% of their mean size on average, with every clear sign right, which narrowly fails a mark that was set beforehand. It was worst in iron and for both vacancies that were checked, whose contractions came out about twice the measured ones. No compound was checked. The series' departures from straight lines depend on the k-mesh, and are unsure.", "definitions": "Strain and stress are positive in tension. The conventional cell's a lies along x and its b in the plane of x and y, and tensors are listed as xx, yy, zz, yz, xz and xy. The elastic dipole is minus the formation energy's slope in the strain, with the atoms' chemical potentials fixed. The relaxation volume is that energy's slope in the pressure, where 1 Å³ is 6.24 meV/GPa. It's the crystal's change of volume at a fixed number of sites. An atom's listed neighbours are only its nearest, and may leave out bonds that are over about a tenth longer. Under biaxial strain the crystal is a film on the named plane with a free face, and under uniaxial stress a bar along the named direction with free sides, both by linear elasticity.", "notes": [], "host_crystal": {"space_group": "Fm-3m", "a_b_c_Å": {"PBEsol": [3.83, 3.83, 3.83], "r²SCAN": [3.845, 3.845, 3.845], "RPBE": [3.886, 3.886, 3.886]}, "volume_per_atom_Å3": {"PBEsol": 14.05, "r²SCAN": 14.21, "RPBE": 14.67}, "bulk_modulus_GPa": {"PBEsol": 387, "r²SCAN": 378, "RPBE": 332}, "elastic_constants_in_PBEsol_GPa": {"C11": 649, "C12": 257, "C44": 286}}, "structure_in_PBEsol": {"point_group_within_0.04_Å": "m-3m", "in_words": "One Ti has 12 Ir at 2.69 Å, and lies on a site of Ir, which in the perfect crystal has 12 neighbours at a mean 2.71 Å.", "nearest_atoms_Å": ["Ti 0.00 0.00 0.00", "Ir 1.91 1.91 0.00", "Ir 1.91 0.00 1.91", "Ir 1.91 0.00 -1.91", "Ir -1.91 1.91 0.00", "Ir -1.91 -1.91 0.00", "Ir 0.00 -1.91 -1.91", "Ir -1.91 0.00 1.91", "Ir 0.00 1.91 1.91", "Ir 0.00 -1.91 1.91", "Ir 1.91 -1.91 0.00", "Ir -1.91 0.00 -1.91", "Ir 0.00 1.91 -1.91"]}, "Bader_charges_and_volumes_in_PBEsol": "Ti +1.48 e and 8.3 Å³", "elastic_dipole_eV": {"PBEsol": [0.6, 0.6, 0.6, 0.0, 0.0, 0.0], "r²SCAN": [1.0, 1.0, 1.0, 0.0, 0.0, 0.0], "RPBE": [0.9, 0.9, 0.9, 0.0, 0.0, 0.0]}, "relaxation_volume_Å3": {"PBEsol": 0.2, "r²SCAN": 0.4, "RPBE": 0.5}, "slopes_of_the_formation_energy": {"meV_per_%_of_biaxial_strain": {"(1 1 1)": {"PBEsol": -9, "r²SCAN": -15, "RPBE": -14}}, "meV_per_%_of_strain_under_uniaxial_stress": {"[1 0 0]": {"PBEsol": -2, "r²SCAN": -4, "RPBE": -4}}}, "agreement_of_the_methods": "Each of the defect's volumes and slopes has 3 methods. Of the 1 that aren't close to zero, they agree on every sign, and their range is a median 43% of the largest size.", "series_in_PBEsol": {"hydrostatic_pressure": {"volume_change_%": [-1.5, 0.0, 1.5], "pressure_GPa": [6.04, 0.0, -5.57], "defect": {"change_in_formation_energy_meV": [6, 0, -11], "mean_distance_from_Ti_to_its_12_nearest_Ir_Å": [2.68, 2.695, 2.709]}}, "biaxial_strain_on_(1 1 1)": {"strain_%": [-2.0, -1.0, 0.0, 1.0, 2.0], "stress_GPa": [-19.63, -9.21, 0.0, 8.11, 15.22], "volume_change_per_unit_strain": 1.49, "defect": {"change_in_formation_energy_meV": [0, 4, 0, -13, -34], "mean_distance_from_Ti_to_its_12_nearest_Ir_Å": [2.667, 2.681, 2.695, 2.709, 2.723]}}, "uniaxial_stress_along_[1 0 0]": {"strain_%": [-1.0, 0.0, 1.0], "stress_GPa": [-5.1, 0.0, 4.96], "volume_change_per_unit_strain": 0.43, "defect": {"change_in_formation_energy_meV": [0, 0, -5], "mean_distance_from_Ti_to_its_12_nearest_Ir_Å": [2.691, 2.695, 2.699]}}}, "run_times": ["PBEsol relaxation, in the DFT code (108 atoms): 30 s on 32 vCPUs (AMD EPYC).", "PBEsol relaxation and search for lower states of the perfect supercell, in the DFT code (108 atoms): 84 s on 32 vCPUs (AMD EPYC).", "PBEsol relaxation and search for lower states, in the DFT code (108 atoms): 270 s on 32 vCPUs (AMD EPYC).", "PBEsol relaxations and searches for lower states under strain of the perfect supercell, in the DFT code, 3 runs (108 atoms): 140 to 717 s each on 32 vCPUs (AMD EPYC).", "PBEsol relaxations and searches for lower states under strain, in the DFT code, 3 runs (108 atoms): 542 to 1,118 s each on 32 vCPUs (AMD EPYC).", "r²SCAN relaxation and search for lower states of the perfect supercell, in the DFT code (108 atoms): 157 s on 32 vCPUs (AMD EPYC).", "r²SCAN relaxation and search for lower states, in the DFT code (108 atoms): 735 s on 32 vCPUs (AMD EPYC).", "RPBE relaxation and search for lower states of the perfect supercell, in the DFT code (108 atoms): 80 s on 32 vCPUs (AMD EPYC).", "RPBE relaxation and search for lower states, in the DFT code (108 atoms): 281 s on 32 vCPUs (AMD EPYC)."]}